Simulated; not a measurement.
{"formula": "AgHgPaBr6", "space_group": "P-31c", "property": "Bader charges", "method": {"name": "r²SCAN+rVV10, with Bader's analysis of the density", "program": "our DFT code", "known_error": "In our tests on over 100 crystals, our DFT code's and VASP's mean charges of an element differed by 0.01 e in the median, and by about 0.3 e at most, in perchlorates, where our DFT code's match a calculation with all the electrons."}, "notes": ["A Bader charge is not an oxidation state: in a salt it's usually smaller, and in an alloy it also counts how the atoms share the space.", "Our own script averages the atoms' charges, and gives any maximum of the density on a bond between two like atoms of a non-metal or metalloid to those atoms.", "The values leave out spin–orbit coupling.", "The remaining notes are on the crystal's structure and ground state.", "Few compounds of Pa have been made, so a missing competing phase is likelier than usual.", "Where empty 5f levels set the gap, that in r²SCAN+rVV10 can be far narrower than a hybrid functional's, and we haven't tested it against measurement.", "With spin–orbit coupling a gap in r²SCAN+rVV10 is usually too narrow, so it needn't be nearer the real one than the gap without."], "caution": "The crystal's structure or ground state is in some doubt; see the notes after the results.", "values": {"mean_charges_e": {"Ag": 0.53, "Hg": 0.06, "Pa": 2.42, "Br": -0.5}, "mean_basin_volumes_Å3": {"Ag": 19.5, "Hg": 43.0, "Pa": 18.9, "Br": 36.5}}, "structure": {"cell": {"a": 6.809, "c": 17.364}, "sites": [["Ag", "2c", "1/3", "2/3", 0.25], ["Hg", "2b", 0, 0, 0], ["Pa", "2d", "2/3", "1/3", 0.25], ["Br", "12i", 0.0146, 0.3432, 0.6566]], "relaxed_in": "r²SCAN+rVV10", "starting_structure": "a calculated one from the Alexandria database"}, "ground_state": {"method": "r²SCAN+rVV10", "program": "our DFT code", "energy_above_hull_meV_per_atom": 74, "magnetic_order": "none"}, "notes_on_the_results": {"notes": ["The basins leave out 14% of the cell, where the density is under 0.001 electrons per bohr³.", "The remaining notes are on the crystal's structure and ground state.", "The crystal's strongest bonds, judged by their lengths, formed layers before its relaxation, and now form a three-dimensional network."]}, "run_times": {"this_property": ["Our DFT code, r²SCAN+rVV10 single point with Bader charges (18 atoms, 75 k-points): 37 s on 16 vCPUs (Intel Xeon)."]}}